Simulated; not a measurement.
{"formula": "Ba2AgP", "space_group": "R-3m", "property": "band gap", "method": {"name": "HSE06, without phonons or spin–orbit coupling, but for the values that name the coupling", "program": "dft", "known_error": "In our tests on 80 compounds of Cu or Ag, HSE06 missed the measured gap by 0.35 eV on average, and was usually too narrow."}, "notes": ["HSE06's band edges were sought on its k-mesh, at points where the ground state's bands lie at or near their edges, and where its own levels pointed to a narrower gap. So a place that symmetry doesn't fix is usually taken from those bands, and is only rough.", "Coordinates of k are in the reciprocal axes of the conventional cell."], "structure": {"cell": {"a": 4.685, "c": 23.815}, "sites": [["Ba", "6c", 0, 0, 0.2371], ["Ag", "3a", 0, 0, 0], ["P", "3b", 0, 0, 0.5]], "relaxed_in": "r²SCAN+rVV10", "starting_structure": "a calculated one from the Alexandria database"}, "values": {"band_gap_eV": 1.12, "gap_type": "indirect", "valence_top_at": "near k = (0.24, 0.24, 1.5)", "conduction_bottom_at": "zone-boundary point k = (0.5, 0, 0.5)", "least_direct_gap_eV": 1.26, "least_direct_gap_at": "zone-boundary point k = (0.5, 0, 0.5)", "band_gap_with_spin_orbit_eV": 1.12}, "ground_state": {"method": "r²SCAN+rVV10", "program": "dft", "energy_above_hull_meV_per_atom": 129, "band_gap_eV": 0.83, "magnetic_order": "none"}, "notes_on_the_results": {"notes": ["Spin–orbit coupling doesn't change the gap in r²SCAN on this structure, and so is taken not to change HSE06's."]}, "run_times": {"this_property": ["HSE06 single point with band energies (4 atoms, 108 k-points, bands at 3 k-points): 14 s on 16 vCPUs (AMD EPYC).", "r²SCAN single point, 2 runs (4 atoms): 5 s (64 k-points) and 9 s (256 k-points) on 4 vCPUs (AMD EPYC).", "r²SCAN single point with band energies, 2 runs (4 atoms, 196 k-points): 6 s (bands at 13 k-points) and 11 s (bands at 98 k-points) on 4 vCPUs (AMD EPYC).", "r²SCAN+SOC single point with band energies (4 atoms, 108 k-points, with a search for the band edges over many further k-points): 6 s on 16 vCPUs (AMD EPYC).", "Together these used 7.4 vCPU-minutes.", "Of these, the runs added for a study of the band edges with spin–orbit coupling (methods run: r²SCAN, r²SCAN+SOC) used 3.7 vCPU-minutes.", "A calculation may also rest on runs that weren't added for it."]}}